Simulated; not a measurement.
{"formula": "CoAs3", "space_group": "Im-3", "property": "the optical frequencies, with the atoms that move in each", "method": {"name": "lattice dynamics at Γ, starting from the crystal as relaxed in PBE", "program": "our DFT code", "run_in": "PBE", "as_run": ["Our DFT code calculated the vibrations at Γ by perturbation theory in PBE, for the relaxed crystal."], "in_general": "The harmonic frequencies at the zone centre of the primitive cell are calculated in the ground state's own method and magnetic order, for a metal or an insulator. They leave out the longitudinal shift, anharmonicity and the rest of the zone, so they can't show that a crystal is stable. Against 15 or more crystals' measurements, r²SCAN's and HSE06's highest frequency was typically 2 or 3% off, more if soft. Our DFT code gives the force constants, or VASP the forces on displaced atoms, from which our own scripts take them. The scripts impose the crystal's symmetry and the acoustic sum rule, and find the modes."}, "notes": ["Our DFT code calculated the vibrations at Γ by perturbation theory in PBE, for the relaxed crystal."], "values": {"lowest_optical_vibration_at_Γ_in_cm⁻¹": 115, "highest_vibration_at_Γ_without_the_longitudinal_shift_in_cm⁻¹": 307}, "structure": {"cell": {"a": 8.264}, "sites": [["Co", "8c", 0.25, 0.25, 0.25], ["As", "24g", 0, 0.1518, 0.3413]], "relaxed_in": "PBE", "starting_structure": "a measured one from the Crystallography Open Database"}, "notes_on_the_results": {"notes": ["Optical vibrations at Γ in cm⁻¹, each with the element that has the largest share of its kinetic energy: 115 (×3, 98% As), 121 (×3, 100% As), 155 (64% As), 157 (×3, 85% As), 161 (×3, 100% As), 177 (×2, 63% As), 186 (×2, 100% As), 198 (×3, 90% As), 205 (100% As), 208 (×3, 100% As), 231 (×3, 66% As), 245 (×3, 100% As), 245 (100% As), 252 (×2, 100% As), 277 (×3, 78% Co), 286 (64% Co), 292 (×3, 64% Co), 299 (×2, 63% Co), 307 (×3, 75% Co).", "Each element's frequency in cm⁻¹, if one of its atoms moved in every primitive cell, all in step, with the other atoms held, as a root mean square over sites and directions: Co 263 and As 198. The root mean square of all the frequencies at Γ, with the three acoustic ones as zero, is 216 cm⁻¹."]}, "run_times": {"this_calculation": ["Our DFT code, PBE DFPT Γ-point phonons with their ground state (16 atoms, 7×7×7 k-mesh): 14 min on 16 vCPUs (AMD EPYC)."]}}